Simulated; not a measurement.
{"property": "adsorption energy", "adsorbate": "Cl2", "adsorbate_name": "chlorine", "adsorbate_formula": "Cl2", "surface": "W(110), with half a layer of O in threefold hollows (2×1)", "series": ["Adsorption of chlorinating gases on W(110), with half a layer of O in threefold hollows (2×1), changing the gas", "Adsorption of Cl2 on metals with adsorbed O, changing the metal, with its usual cover of O"], "definition": "The energy of the slab with one adsorbate, less those of the relaxed clean slab and the free adsorbate, so that a negative one means binding. It has no zero-point, thermal or spin–orbit term.", "method": "Plane-wave PAW DFT, with a dipole correction and Gaussian smearing of 0.2 eV, extrapolated to none. r²SCAN+rVV10 relaxed the slabs at a cutoff of 570 eV with a Γ-centred 3×3 mesh. rev-vdW-DF2, vdW-DF2 and RPBE each relaxed the lowest structure and its references again, with no search of its own (so a looser form may be lower in it) and with the slab scaled to its own lattice, at 510 eV (570 for vdW-DF2). The free adsorbate is in a box, at Γ with 0.01 eV of smearing. The DFT code's cutoffs are the middle of a smooth edge, and its single points have its search for lower electronic states. The slab's runs have no spin.", "slab": "The slab was cut from the bulk crystal, with 4 atomic layers. The lowest 2 are held at the bulk's places. Its cell has 64 W and 8 O, and one adsorbate on one side, which is 0.88 per nm².", "search": "The learned potential PET-MAD with D3 and another learned potential proposed poses from 208 starts and 24 further moves. DFT took a few steps in 17 trials, and went on to relax 8. The search was for the whole molecule, and didn't look for its reactions, whose products may lie much lower. Starts were put in contact, so a barrier may lie between the gas and a structure here.", "known_errors": "This sort of face wasn't checked against measurements. On others r²SCAN+rVV10 mostly bound small adsorbates too strongly, with mean errors of 23% for atoms, radicals and CO on bare metals, 31% for other molecules there and 41% on bare conducting compounds. Against the RPA on its own structures, on Cu, Ru, Mo and TiN, r²SCAN+rVV10 bound molecules more strongly by 0.42 eV on average (44%, in 38 cases), and atoms and radicals by 0.45 eV (12%, in 17). rev-vdW-DF2 did so by 21% and 13%. In 70 random cases, two searches that were at least as thorough as this one differed by over 0.05 eV in five (by up to 1.2 eV, or about 50%), and in a sixth only one of them found a minimum with the molecule whole. So a lower structure is missed in a few per cent or more. In 25 cases, 1.3 to 2 times the area moved the energy by 0.02 eV on average (1%), and 0.19 at most. On ten metallic faces two more held layers moved CO's and O's energies by 0.06 eV on average (2%), and by 0.13 at most.", "outcome": "No start stayed whole when DFT relaxed it, even one that began with no bond to the surface, so there is no value for the whole adsorbate. The rest is for the lowest product of those starts or of the same at other sites, which needn't be the lowest that there is.", "energy_of_that_product_eV": {"r²SCAN+rVV10": -5.39, "rev-vdW-DF2": -4.89, "vdW-DF2": -4.21, "RPBE": -3.92}, "agreement": "The 4 functionals agree on the sign. They span 1.47 eV, or 27% of r²SCAN+rVV10's value.", "in_r²SCAN+rVV10": {"geometry": {"about": "A bond here is a distance within 0.4 Å of the sum of two covalent radii, or 0.3 Å with H.", "binding": "It is split into 2 × Cl (bonded to the surface's W). Within the adsorbate 1 Cl–Cl bond opened.", "bonds_to_the_surface": {"adsorbate Cl to surface W (which had 1 O among its neighbours)": {"ang": [2.47, 2.47, 2.66, 2.67], "bond_index_ICOBI": [0.37, 0.37, 0.25, 0.25]}, "adsorbate Cl to surface W (which had 2 O among its neighbours)": {"ang": [2.59, 2.59], "bond_index_ICOBI": [0.27, 0.27]}}, "height_of_its_lowest_Cl_over_the_outermost_O_ang": 0.81, "largest_move_in_the_slab_but_for_H_ang": {"W": 0.1}, "shortest_distance_to_its_periodic_images_ang": 5.48}, "rVV10's_term_within_the_whole_eV": -0.41, "bader_charges_e": {"net_on_the_adsorbate's_atoms": -1.09, "at_its_closest_bonds_before_and_after": {"surface W (which had 2 O among its neighbours)": [0.64, 0.76], "adsorbate Cl": [0.0, -0.55], "surface W (which had 1 O among its neighbours)": [0.38, 0.59]}}, "dipole_of_the_free_adsorbate_debye": 0.0, "work_function_clean_and_covered_eV": [5.13, 5.1], "d_band_centre_of_the_clean_site_from_the_fermi_level_eV": {"W": -0.18}, "other_relaxed_structures": [{"binding": "It is split into 2 × Cl (bonded to the surface's W). Within the adsorbate 1 Cl–Cl bond opened.", "energy_from_the_same_zero_eV": -5.14}], "structure": {"about": "In Å, from the slab's nearest atom, with z along the outward normal.", "cell_ang": [[10.951, 0.0, 0.0], [-3.65, 10.325, 0.0], [0.0, 0.0, 25.0]], "adsorbate": ["Cl -3.06 6.06 1.95", "Cl -1.23 0.90 1.95"], "nearest_atoms_of_the_slab": ["W 0.00 0.00 0.00", "W -1.83 5.16 0.00", "W -2.69 -0.01 0.01", "W -4.52 5.16 0.01", "W -0.98 2.69 -0.01", "W -2.80 7.85 -0.01", "O -0.33 6.06 1.13", "O 1.49 0.90 1.13", "O -4.13 0.93 1.13", "O -5.95 6.09 1.13", "O 0.55 3.50 1.14", "O -1.27 8.66 1.14", "O -5.01 3.47 1.15", "O -3.19 -1.69 1.15", "W -3.63 2.58 -0.02", "W -5.45 7.74 -0.02"]}}, "as_the_other_functionals_relaxed_it": {"rev-vdW-DF2": {"lattice_longer_by_percent": 0.3, "bond_from_its_Cl_to_W_ang": 2.48}, "vdW-DF2": {"lattice_longer_by_percent": 2.7, "bond_from_its_Cl_to_W_ang": 2.55}, "RPBE": {"lattice_longer_by_percent": 1.1, "bond_from_its_Cl_to_W_ang": 2.5}}, "orbital_levels_from_the_vacuum_eV": {"about": "An empty level within 1.2 eV of the vacuum is left out.", "r²SCAN+rVV10": {"free_adsorbate": {"highest_filled": -7.58, "lowest_empty": -4.12}}}, "runs_below": "They are those on the slab with its adsorbate, and any that ran out of memory. The references' had like inputs, and are left out with their warnings. The first steps were stopped after six on purpose, which the DFT code can call a failure.", "run_times": ["relaxations with a learned potential, and not DFT (74 atoms): 12 s on one shared H100.", "search for poses with the learned potential PET-MAD-S 1.6.0 and D3 (74 atoms): 333 s on 16 vCPUs (Intel Xeon).", "r²SCAN+rVV10 first steps from several poses in the DFT code, 5 runs (74 atoms): 1,145 to 2,113 s each on 8 vCPUs (AMD EPYC, Intel Xeon).", "r²SCAN+rVV10 relaxation, 7 runs (74 atoms): 308 to 1,563 s each on 8 vCPUs (AMD EPYC, Intel Xeon).", "run in the DFT code that needed more memory, 2 runs: 485 to 1,238 s each on 8 vCPUs (AMD EPYC, Intel Xeon).", "r²SCAN+rVV10 single point (74 atoms): 273 s on 16 vCPUs (AMD EPYC).", "r²SCAN+rVV10 single point (74 atoms): 494 s on 8 vCPUs (Intel Xeon).", "rev-vdW-DF2 relaxation (74 atoms): 344 s on 8 vCPUs (Intel Xeon).", "rev-vdW-DF2 single point (74 atoms): 112 s on 8 vCPUs (Intel Xeon).", "vdW-DF2 relaxation (74 atoms): 577 s on 8 vCPUs (Intel Xeon).", "vdW-DF2 single point (74 atoms): 118 s on 8 vCPUs (AMD EPYC).", "RPBE relaxation (74 atoms): 194 s on 8 vCPUs (AMD EPYC).", "RPBE single point (74 atoms): 91 s on 8 vCPUs (AMD EPYC)."]}